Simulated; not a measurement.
{"formula": "KMg2Cl5", "space_group": "Cmcm", "property": "relaxed structure and formation energy", "method": {"name": "r²SCAN", "program": "dft", "known_error": "On oxides and halides in our tests, it missed measured formation enthalpies by 0.07 eV per atom and volumes by 1% on average. Its competing phases and elements may have used any of our builds. Put on one zero, their energies agreed within 0.13 meV per atom in nine of ten, but about one magnetic run in fifty ended in another state."}, "notes": ["A learned potential took the relaxation's first steps, and DFT finished it. No distortion of lower symmetry was looked for, except any that an order of spins or orbitals brings, so the crystal may be unstable against one.", "The hull is built from a list of measured and predicted phases of these elements, in the same method. Most of those were relaxed by a learned potential and then loosely by DFT, which in a few left the potential's cell as it was.", "A label such as Cl1 counts that element's sites, in the structure's order.", "The formation energy is relative to bcc K, hcp Mg and Cl₂ molecules.", "Our list of phases has no other structure of this formula, so none was compared.", "The gap of a halide in r²SCAN is typically 25 to 35% too narrow, by our tests."], "structure": {"cell": {"a": 5.16, "b": 11.72, "c": 12.606}, "sites": [["K", "4c", 0, 0.0158, 0.25], ["Mg", "8f", 0, 0.3545, 0.0569], ["Cl", "4c", 0, 0.2885, 0.25], ["Cl", "8f", 0, 0.1646, 0.5376], ["Cl", "8f", 0, 0.4488, 0.6186]], "relaxed_in": "r²SCAN", "before_relaxation": {"source": "a calculated one from the Alexandria database", "space_group": "Cmcm", "cell": {"a": 5.219, "b": 11.992, "c": 12.715}, "sites": [["K", "4c", 0, 0.0248, 0.25], ["Mg", "8f", 0, 0.3551, 0.0563], ["Cl", "4c", 0, 0.2919, 0.25], ["Cl", "8f", 0, 0.168, 0.5369], ["Cl", "8f", 0, 0.4509, 0.6178]]}}, "values": {"formation_energy_eV_per_atom": -2.159, "energy_above_hull_meV_per_atom": 42, "cohesive_energy_eV_per_atom": 3.5, "band_gap_eV": 5.51, "gap_is_direct": false, "least_direct_gap_eV": 5.52, "density_g_per_cm3": 2.31, "volume_Å3_per_atom": 23.82, "magnetic_order": "none", "dimensions_of_bonding": 3, "is_polar": false, "nearest_neighbours_Å": {"Mg–Cl": 2.43, "K–Cl": 3.09}, "neighbours": {"K": "9 Cl at 3.09 to 3.71 Å [2 more Cl at 4.02 Å]", "Mg": "6 Cl at 2.43 to 2.60 Å [MgCl₆ octahedron, angles 82 to 101°]", "Cl1": "2 Mg at 2.55 Å (145° apart) and 3 K (1 at 3.20 and 2 at 3.71 Å)", "Cl2": "3 Mg (1 at 2.52 and 2 at 2.60 Å) and 1 K at 3.41 Å", "Cl3": "2 Mg at 2.43 and 2.47 Å (98° apart) and 2 K at 3.09 Å"}, "shortest_distances_of_other_pairs_Å": {"Mg–Mg": 3.7}, "lowest_mixture_of_other_formulas": [{"formula": "KMgCl3", "space_group": "Pnma", "share_of_atoms": 0.625, "formation_energy_eV_per_atom": -2.223, "structure_is_from": "Alexandria"}, {"formula": "MgCl2", "space_group": "R-3m", "share_of_atoms": 0.375, "formation_energy_eV_per_atom": -2.164, "structure_is_from": "the Materials Project"}], "energy_above_that_mixture_meV_per_atom": 42}, "notes_on_the_results": {"notes": ["Through its 6 Cl, Mg shares edges with 3 Mg, and corners with 3 Mg (Mg–Cl–Mg 145 to 165°). That count leaves out K.", "No moments survive from a start with parallel spins.", "The band gap is indirect, from the zone-boundary point k = (0, 1, 0) to Γ. The least direct gap lies at Γ. Here k is in the reciprocal axes of the conventional cell."]}, "run_times": {"relaxation_and_ground_state": ["The learned potential PET-MAD, first guess at the structure, which DFT may not use (16 atoms): 13 s on 4 vCPUs (Intel Xeon).", "r²SCAN single point, 2 runs (16 atoms): 27 s (24 k-points, spin-polarised) and 31 s (147 k-points) on 4 vCPUs (Intel Xeon).", "r²SCAN relaxation (16 atoms, 24 k-points, 4 steps): 20 s on 4 vCPUs (Intel Xeon).", "r²SCAN single point with band energies (16 atoms, 24 k-points, bands at 36 k-points): 9 s on 16 vCPUs (Intel Xeon).", "r²SCAN single point with band energies (16 atoms, 24 k-points, bands at 8 k-points): 18 s on 4 vCPUs (Intel Xeon).", "Together these used 9.7 vCPU-minutes."]}}